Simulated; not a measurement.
{"formula": "La4N2Se3", "space_group": "C2/m", "property": "electronic permittivity and Born charges", "method": {"name": "HSE06 perturbation theory, with the ions held, on the structure from r²SCAN+rVV10", "program": "dft", "known_error": "In our tests of HSE06 on 19 crystals without moments, the electronic permittivity was typically 2% from the measured one, and at worst 35% too low."}, "notes": ["The indices and the reflectance, at normal incidence, hold well below the gap and above the vibrations, and the polarisability is by Clausius and Mossotti's relation. A single permittivity is a mean over directions, and the single index and the reflectance follow from the mean electronic permittivity. The principal indices are listed lowest first, and the birefringence is their spread.", "Tensors have x along a and y in the plane of a and b, and a Born tensor is that of the atom at its site's listed position, with a row for each direction of the field. An element's sites are numbered in the structure's order.", "The structure's stability wasn't tested in HSE06.", "The remaining notes are on the crystal's structure and ground state.", "The gap in r²SCAN+rVV10 is typically 20 to 30% too narrow, by our tests."], "caution": "Some of these results are doubtful; see the notes after them.", "values": {"electronic_permittivity": 6.49, "refractive_index": 2.55, "principal_refractive_indices": [2.494, 2.569, 2.581], "birefringence": 0.087, "reflectance_below_the_gap": 0.19, "electronic_polarisability_Å3_per_formula_unit": 35.3, "electronic_permittivity_tensor": [[6.27, 0, 0.15], [0, 6.6, 0], [0.15, 0, 6.6]], "born_charges_e": [{"site": "La1", "mean": 4.09, "tensor": [[3.51, 0, 0.5], [0, 4.54, 0], [0.54, 0, 4.23]]}, {"site": "La2", "mean": 3.83, "tensor": [[3.91, 0, -0.39], [0, 3.61, 0], [-0.37, 0, 3.97]]}, {"site": "N", "mean": -3.94, "tensor": [[-3.4, 0, 0.55], [0, -3.83, 0], [0.53, 0, -4.59]]}, {"site": "Se1", "mean": -2.58, "tensor": [[-2.58, 0, -0.72], [0, -2.66, 0], [-0.79, 0, -2.5]]}, {"site": "Se2", "mean": -2.69, "tensor": [[-2.73, 0, -0.3], [0, -2.98, 0], [-0.29, 0, -2.37]]}]}, "structure": {"cell": {"a": 13.732, "b": 4.157, "c": 9.704, "beta": 124.32}, "sites": [["La", "4i", 0.1131, 0, 0.3967], ["La", "4i", 0.3086, 0, 0.8698], ["N", "4i", 0.3084, 0, 0.6423], ["Se", "2a", 0, 0, 0], ["Se", "4i", 0.384, 0, 0.2664]], "relaxed_in": "r²SCAN+rVV10", "starting_structure": "a guess, made by putting other elements into another crystal's structure, and relaxing or resizing it with learned potentials"}, "ground_state": {"method": "r²SCAN+rVV10", "program": "dft", "energy_above_hull_meV_per_atom": 20, "magnetic_order": "none"}, "notes_on_the_results": {"notes": ["Where the gap without exact exchange is narrow or closed, as it is here, HSE06's electronic permittivity can be far off.", "The remaining notes are on the crystal's structure and ground state.", "The crystal lies 20 meV per atom above another structure of this formula, one built by analogy with a form of Ce₄N₂Se₃, in space group Pnma.", "Another structure of this formula, one from the Materials Project in space group C2/c, lies 18 meV per atom below the crystal."]}, "run_times": {"this_property": ["HSE06 single point (9 atoms, 24 k-points): 8 s on 16 vCPUs (AMD EPYC).", "HSE06 DFPT permittivity and Born charges with their ground state (9 atoms, 24 k-points, further k-points of its own for the field's response): 3.8 min on 16 vCPUs (Intel Xeon).", "Together these used 63 vCPU-minutes."]}}